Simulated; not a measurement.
{"formula": "CuAu", "space_group": "P4/mmm", "property": "Seebeck coefficient against doping and temperature", "of": {"carriers": "electrons"}, "method": {"name": "Boltzmann equation at a constant relaxation time, on HSE06's bands with spin–orbit coupling, as our own script fitted them to its levels and r²SCAN's", "program": "The DFT code and BoltzTraP2 26.3.1", "known_error": "In our tests on five undoped semimetals at 300 K, it had the wrong sign in two, and missed the measured coefficients by 8 to 79 μV/K, while it gave another, Fe₂VAl, a false gap of about 1 eV. In later tests with the DFT code on ScAs and WSi₂, whose bands overlap by over 1 eV, it had the right signs, and missed their small coefficients by up to 7 μV/K. Our only test on a doped crystal whose bands overlap by over 0.1 eV in r²SCAN was Cu₃SbSe₄, which is really a semiconductor, and there it missed measured coefficients by up to 370 μV/K."}, "notes": ["Each mass is that of one parabolic band with as many electrons and the same conductivity or Seebeck coefficient. Those are of the electrons alone, and count the undoped crystal's own among them.", "The values without an axis are for grains of all orientations side by side.", "While one sign of carrier conducts, the coefficient depends on how the relaxation time changes with energy, and not on its length. The second set of values has scattering in proportion to the density of states, which in doped crystals missed measurements by more, nearly always falling short, and sometimes had the wrong sign. Among undoped semimetals it had the measured sign in CoSi, NbP, NbAs, TaAs and ScAs, but on r²SCAN's bands not in Fe₂VAl.", "Doping only moves the Fermi level in the static crystal's bands, which is crude at 10²¹ per cm³. Phonon drag and polarons are left out, and whether the crystal can be so doped or so heated isn't calculated."], "caution": "Some of these results are doubtful; see the notes after them.", "values": {"seebeck_coefficient_microvolt_per_K": null}, "structure": {"cell": {"a": 2.864, "c": 3.543}, "sites": [["Cu", "1a", 0, 0, 0], ["Au", "1d", 0.5, 0.5, 0.5]], "relaxed_in": "r²SCAN", "starting_structure": "a measured one from the Crystallography Open Database"}, "ground_state": {"method": "r²SCAN", "program": "dft", "energy_above_hull_meV_per_atom": 0, "magnetic_order": "none"}, "notes_on_the_results": {"notes": ["The fit to HSE06's levels misses by more than our check allows. The interpolation misses further points by about 16 meV and puts a band edge 281 meV beyond every calculated level, which is more than our check allows. So the figures are only a guide, and aren't counted as this crystal's values.", "The bands are r²SCAN's, corrected by a fit to HSE06's own levels at 52 k-points. Near the edges the fit misses a point that is left out of it by about 204 meV, on average.", "The bands have an overlap of 8.37 eV, against an overlap of 6.82 eV in r²SCAN with spin–orbit coupling. A narrow gap or an overlap can change much with the method, and these results with it.", "Within 0.3 eV of their bottom, the conduction bands have minima at Z (one valley). Valleys with a barrier of under 15 meV between them count as one.", "BoltzTraP2 interpolated the bands from 656 k-points that symmetry leaves distinct, and misses further points in and around the overlap by about 16 meV.", "If the real crystal has a gap, even HSE06 may leave it too narrow or closed, since the structure was relaxed without one, which can move the bonds that set it.", "The undoped crystal's own electrons and holes change the coefficient by 10 μV/K or more up to 10²¹ per cm³ at 300 K, up to 10²¹ at 600 K and up to 10²¹ at 900 K, and the second set's often at heavier doping and lower temperature too. Those values hang on the overlap, and on giving electrons and holes the same relaxation time.", "The undoped values hang on the overlap, and the coefficient above all on the assumption that electrons and holes have the same relaxation time.", "The highest power factor is sought among the dopings of 10¹⁷ to 10²¹ per cm³ that give the coefficient the carriers' own sign, and leave the Fermi level within 0.5 eV of the overlap. At 300, 600 and 900 K it is still rising at one of those limits. At 300, 600 and 900 K its coefficient is under 100 μV/K in size, so the carriers' own conduction of heat would leave a poor thermoelectric."]}, "run_times": {"this_property": ["r²SCAN+SOC single point with band energies, 6 runs (2 atoms, 1,568 k-points): from 9 s (bands at 30 k-points) to 19 s (bands at 280 k-points) on 4 vCPUs (AMD EPYC), summing to 81 s.", "Gaussian-process model of a hybrid's correction to the bands, 4 runs: 1 s each on 4 vCPUs (Intel Xeon), summing to 4 s.", "HSE06+SOC single point with band energies, 3 runs (2 atoms, 216 k-points, light settings): from 17 s (bands at 1 k-point) to 88 s (bands at 16 k-points) on 16 vCPUs (AMD EPYC), summing to 2.3 min.", "BoltzTraP2, band interpolation and Boltzmann transport (2 atoms, 11 bands, 656 irreducible k-points): 28 s on 4 vCPUs (Intel Xeon).", "BoltzTraP2, band interpolation and search for valleys (2 atoms, 11 bands, 656 irreducible k-points): 8 s on 4 vCPUs (Intel Xeon).", "Together these used 45 vCPU-minutes."]}}